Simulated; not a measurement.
{"molecule": "Al(O)Me", "what": "The cross section and rate for the ionisation of methyloxoaluminium by electrons, with its polarisability, in the gas", "formula": "CH3AlO", "ligands": {"Me": "methyl"}, "about": "Each species is calculated as one molecule in vacuum, in its lowest form found. Molecules are chosen to fill series, and some have never been made.", "series": ["The ions of M(O)Me, in the gas", "The ions of Al(O)X, in the gas"], "method": {"structure": "The lowest form found of the neutral, a singlet, from starts that the learned potential OrbMol-v2 proposed. It was relaxed in ωB97X-D3(BJ), in PySCF.", "cross_section": "The binary-encounter-Bethe (BEB) model of Kim and Rudd (Phys. Rev. A 50, 3954), a formula with no fitted constant, on the binding and kinetic energies of Hartree–Fock orbitals from PySCF 2.15.1. Those are in def2-TZVP. The level with the largest share (99%) of the orbital that ωB97X-D3(BJ)'s ion lacks is moved to ωB97M-V's vertical ionisation energy, as is any that lies above that, and the others keep Hartree–Fock's energies, which are often too deep. The rates depend strongly on those levels, so they're rougher than the peak. It's the total over all the ions that a collision gives, but leaves out excitation followed by autoionisation. Orbitals of like energies are listed together. Atoms beyond Ne have that basis uncontracted, and SBKJC core potentials, after Huo and Kim (Chem. Phys. Lett. 319, 576). Ionisation from those cores is left out.", "on_G₀W₀'s_levels": "The same sum, on ωB97X-D3(BJ)'s orbitals in that basis, with their binding energies from PySCF's G₀W₀ (density-fitted, by analytic continuation), and with no level moved. Each estimates a band of the photoelectron spectrum, without spin–orbit coupling, though beyond about 20 eV a real band often breaks up into satellites. Levels that DFT puts deeper than 40 eV only keep DFT's energies, and are marked so. A level's make-up is Löwdin's, in the free atoms' orbitals.", "dipole_and_polarisability": "ωB97M-V without its VV10 term, in PySCF, with all electrons in x2c-TZVPPall and diffuse functions. The polarisability is the electronic part alone, from the dipole in small static fields."}, "checks_against_measurements": ["On 13 measured peak cross sections of main-group molecules (etchants, CO2 and halides of Si, Ga, Ge and Sn), BEB on Hartree–Fock's levels is off by a mean of 1.54 Å² (20.6%), and it misses the limits that were set beforehand (20% in values, 50% in their differences, and 85% of those with the right sign). Its mean signed error is -9.8%, and its largest is 3.71 Å². Its differences between related molecules are 38% off, and 10 of the 11 that are clearly not zero have the right sign. On those 13, BEB on G₀W₀'s levels is off by 22.7%, and misses the limits too. On 7 more (alcohols, oxides of nitrogen and C2H2), which are too few to judge, the two are off by 12.5% and 20.6%, or 16.1% and 19.5% with a rough value for SiMe4.", "The rates, and the cross sections away from the peak, aren't checked.", "On 240 measured photoelectron bands up to 20 eV, of 50 small closed-shell molecules with no metal (matched in order), G₀W₀ is off by a mean of 0.24 eV (1.6%) and at most 1.0 eV, which passes the limit of 3% that was set beforehand. On 58 measured first bands of closed shells, many with heavy atoms, G₀W₀ is off by a mean of 0.15 eV (1.3%) and at most 0.5 eV, which passes the limit of 3% that was set beforehand. Radicals' aren't checked.", "On 16 measured polarisabilities (of hydrides, halides, three metallocenes and OsO4), ωB97M-V is off by a mean of 0.31 Å³ (3.6%), which passes the limit of 6% that was set beforehand, as do its trends. It had no case like this one, so this counts as unchecked."], "vertical_ionisation_energy_eV": {"ωB97M-V": 9.43, "PBE0-D3(BJ)": 9.38, "r²SCAN-D4": 9.51, "B2GP-PLYP-D3(BJ)": 9.59, "CCSD(T)": 9.64}, "Hartree–Fock_orbitals_[binding_eV,kinetic_eV,electrons]": [[10.5, 49.7, 4, "moved to the ionisation energy"], [11.7, 51.7, 2], [14.2, 26.2, 2], [16.2, 25.3, 4], [26.5, 32.4, 2], [31.2, 74.5, 2], [306.2, 435.9, 2], [556.6, 794.7, 2]], "BEB_cross_section_Å²": {"10 eV": 0.126, "12 eV": 0.615, "15 eV": 1.51, "20 eV": 3.24, "30 eV": 5.59, "50 eV": 7.49, "70 eV": 7.87, "100 eV": 7.63, "200 eV": 6.04, "500 eV": 3.54, "1000 eV": 2.14}, "its_peak": {"eV": 72, "Å²": 7.87}, "BEB_rate_coefficient_for_Maxwellian_electrons_m³_per_s": {"kT = 2 eV": {"value": 2.9e-16, "with_the_methods'_highest_and_lowest_ionisation_energies": [2.6e-16, 3e-16]}, "kT = 3 eV": {"value": 2.1e-15, "with_the_methods'_highest_and_lowest_ionisation_energies": [1.9e-15, 2.1e-15]}, "kT = 5 eV": {"value": 1.2e-14, "with_the_methods'_highest_and_lowest_ionisation_energies": [1.2e-14, 1.2e-14]}, "kT = 10 eV": {"value": 5.8e-14, "with_the_methods'_highest_and_lowest_ionisation_energies": [5.7e-14, 5.9e-14]}}, "on_G₀W₀'s_levels": {"G₀W₀_levels_[binding_eV,kinetic_eV,electrons,make-up]": [[9.7, 50.6, 4, "85% O 2p"], [10.6, 54.6, 2, "79% O 2p"], [13.5, 24.7, 2, "60% C 2p"], [15.5, 25.7, 4, "60% C 2p, 36% H 1s"], [23.6, 33.3, 2, "52% C 2s, 38% H 1s"], [26.1, 75.6, 2, "82% O 2s"], [280.2, 435.5, 2, "99% C 1s", "DFT's"], [520.5, 793.9, 2, "100% O 1s", "DFT's"]], "BEB_cross_section_Å²": {"10 eV": 0.0639, "12 eV": 0.62, "15 eV": 1.59, "20 eV": 3.47, "30 eV": 5.98, "50 eV": 7.95, "70 eV": 8.32, "100 eV": 8.05, "200 eV": 6.35, "500 eV": 3.71, "1000 eV": 2.24}, "its_peak": {"eV": 72, "Å²": 8.33}, "BEB_rate_coefficient_for_Maxwellian_electrons_m³_per_s": {"kT = 2 eV": 2.9e-16, "kT = 3 eV": 2.2e-15, "kT = 5 eV": 1.3e-14, "kT = 10 eV": 6.2e-14}, "agreement": "Its first level, at 9.69 eV, is 3% above ωB97M-V's vertical ionisation energy. Its peak is 6% above that on Hartree–Fock's levels, and its rate at kT = 3 eV is 3% above theirs."}, "in_ωB97M-V": {"dipole_moment_D": 6.04, "mean_polarisability_Å³": 6.69}, "atoms_in_ωB97X-D3(BJ)_Å": "Al 0.000 0.000 0.000; O -0.600 -0.819 1.230; C 0.730 0.991 -1.491; H 0.191 0.754 -2.412; H 1.784 0.744 -1.637; H 0.651 2.066 -1.315", "run_times": ["ωB97X-D3(BJ) relaxations of a neutral species, with its vibrations, and its single points in four functionals and with spin–orbit coupling, and its ions at that structure, its Hartree–Fock orbitals and its dipole in small fields, in PySCF (6 atoms): 141 s on 4 vCPUs (AMD EPYC).", "ωB97X-D3(BJ) single points of a neutral and its cation, with the neutral's Hartree–Fock orbitals and G0W0 levels, in PySCF (6 atoms): 23 s on 4 vCPUs (Intel Xeon)."]}